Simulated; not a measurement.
{"formula": "Li4P2O8·4H2O", "space_group": "P2_1/c", "property": "relaxed structure and formation energy", "method": {"name": "r²SCAN", "program": "dft", "known_error": "On oxides and halides in our tests, it missed measured formation enthalpies by 0.07 eV per atom and volumes by 1% on average. Its competing phases and elements may have used any of our builds. Put on one zero, their energies agreed within 0.13 meV per atom in nine of ten, but about one magnetic run in fifty ended in another state."}, "notes": ["The hull is built from a list of measured and predicted phases of these elements, in the same method. Most of those were relaxed by a learned potential and then loosely by DFT, which in a few left the potential's cell as it was.", "The formation energy leaves out zero-point energy, which matters with so much hydrogen.", "A label such as Li1 counts that element's sites, in the structure's order.", "The formation energy is relative to bcc Li, H₂ molecules, black P (measured enthalpies usually start from red P or else from white P, which lies higher) and O₂ molecules.", "The gap in r²SCAN is typically 20 to 30% too narrow, by our tests."], "structure": {"cell": {"a": 7.896, "b": 4.956, "c": 13.375, "beta": 112}, "sites": [["Li", "4e", 0.0069, 0.0561, 0.3222], ["Li", "4e", 0.3821, 0.5722, 0.2481], ["H", "4e", 0.2189, 0.0452, 0.5167], ["H", "4e", 0.2902, 0.4026, 0.4081], ["H", "4e", 0.2928, 0.6211, 0.9419], ["H", "4e", 0.483, 0.4889, 0.4187], ["P", "4e", 0.1831, 0.0499, 0.1503], ["O", "4e", 0.0664, 0.5719, 0.7056], ["O", "4e", 0.0958, 0.5482, 0.523], ["O", "4e", 0.1871, 0.1434, 0.6514], ["O", "4e", 0.2388, 0.0514, 0.4491], ["O", "4e", 0.3581, 0.5535, 0.3944], ["O", "4e", 0.3718, 0.5767, 0.6831]], "relaxed_in": "r²SCAN", "before_relaxation": {"source": "a calculated one from the Materials Project", "space_group": "P2_1/c", "cell": {"a": 8.003, "b": 5.249, "c": 13.908, "beta": 116.12}, "sites": [["Li", "4e", 0.0091, 0.0584, 0.324], ["Li", "4e", 0.3946, 0.5511, 0.2543], ["H", "4e", 0.2158, 0.0716, 0.5281], ["H", "4e", 0.2479, 0.5268, 0.3936], ["H", "4e", 0.3058, 0.5912, 0.9689], ["H", "4e", 0.4563, 0.6395, 0.4548], ["P", "4e", 0.1752, 0.0416, 0.1575], ["O", "4e", 0.0401, 0.5621, 0.6988], ["O", "4e", 0.0969, 0.5543, 0.531], ["O", "4e", 0.185, 0.1655, 0.6584], ["O", "4e", 0.2436, 0.0701, 0.4655], ["O", "4e", 0.3622, 0.5714, 0.3876], ["O", "4e", 0.3627, 0.5934, 0.7024]]}}, "values": {"formation_energy_eV_per_atom": -1.699, "energy_above_hull_meV_per_atom": 62, "cohesive_energy_eV_per_atom": 4.23, "band_gap_eV": 4.63, "gap_is_direct": false, "least_direct_gap_eV": 4.73, "density_g_per_cm3": 1.98, "volume_Å3_per_atom": 9.33, "magnetic_order": "none", "dimensions_of_bonding": 3, "is_polar": false, "nearest_neighbours_Å": {"H–O": 0.97, "O–O": 1.48, "P–O": 1.51, "Li–O": 1.9}, "neighbours": {"Li1 and Li2": "4 O at 1.90 to 2.04 Å [LiO₄, with angles of 88 to 121°]", "H1, H2 and H3": "1 O at 0.97 to 0.98 Å, facing 1 O at 1.87 to 1.97 Å (O–H···O 160 to 167°)", "H4": "1 O at 0.97 Å, facing 1 O at 2.11 Å (O–H···O 124°)", "P": "4 O (1 at 1.51, 2 at 1.52 and 1 at 1.65 Å)", "O1, O3 and O6": "1 P at 1.51 to 1.52 Å and 2 Li at 1.90 to 1.96 Å", "O2": "1 O at 1.48 Å and 1 P at 1.65 Å (O–O–P 107°)", "O4 and O5": "2 H at 0.97 to 0.98 Å (104 to 107° apart) and 1 Li at 1.98 to 2.04 Å"}, "shortest_distances_of_other_pairs_Å": {"Li–Li": 2.86}, "lowest_mixture_of_other_formulas": [{"formula": "H2O", "space_group": "Cmc2_1", "share_of_atoms": 0.346, "formation_energy_eV_per_atom": -1.045, "structure_is_from": "the Materials Project"}, {"formula": "Li3PO4", "space_group": "Pmn2_1", "share_of_atoms": 0.308, "formation_energy_eV_per_atom": -2.588, "structure_is_from": "the Materials Project"}, {"formula": "LiH2PO4", "space_group": "Pna2_1", "share_of_atoms": 0.308, "formation_energy_eV_per_atom": -1.957, "structure_is_from": "the Materials Project"}, {"formula": "O2", "space_group": "C2/m", "share_of_atoms": 0.038, "formation_energy_eV_per_atom": -0.028, "structure_is_from": "the Materials Project"}], "energy_above_that_mixture_meV_per_atom": 62}, "notes_on_the_results": {"notes": ["DFT reaches this structure both by itself and after a learned potential has taken the relaxation's first steps. No distortion of lower symmetry was looked for, except any that an order of spins or orbitals brings, so the crystal may be unstable against one.", "Through its 4 O, each Li shares corners with 3 Li (Li–O–Li 95 to 109°) and 3 P. Through its 4 O, P shares corners with 6 Li.", "No moments survive from a start with parallel spins.", "The band gap is indirect, from the zone-boundary point k = (0, 0.5, 0) to the zone-boundary point k = (0.5, 0, 0). The least direct gap lies at the zone-boundary point k = (0.5, 0, 0). Here k is in the reciprocal axes of the conventional cell."]}, "run_times": {"relaxation_and_ground_state": ["The learned potential PET-MAD, first guess at the structure, which DFT may not use (52 atoms): 42 s on 4 vCPUs (AMD EPYC).", "r²SCAN single point, 3 runs (52 atoms): from 11 s (18 k-points, spin-polarised) to 16 s (80 k-points) on 16 vCPUs (AMD EPYC), summing to 42 s.", "r²SCAN relaxation, 2 runs (52 atoms): 20 s (12 k-points, 17 steps) and 22 s (18 k-points, 10 steps) on 16 vCPUs (AMD EPYC).", "r²SCAN single point with band energies, 3 runs (52 atoms, 18 k-points): from 7 s (bands at 11 k-points) to 30 s (bands at 73 k-points) on 16 vCPUs (AMD EPYC), summing to 56 s.", "Together these used 40 vCPU-minutes."]}}